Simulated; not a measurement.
{"material": "NiAl(110) on Y₂Si₂O₇(111) (thortveitite structure)", "family": "metal films on ceramics with which they would react", "design": {"metal": "NiAl(110)", "substrate": "Y2Si2O7(111)"}, "interface": "NiAl(110) on Y₂Si₂O₇(111) (thortveitite structure)", "metal_structure": "caesium chloride", "model": "A clean film on a clean face, at 0 K. It is strained to a common cell with at least six of its atoms to a layer, and never to a smaller one or a multiple of that, even where the two lattices match, so it usually meets the face at many different sites. The work of adhesion is the work to part them, or twice the metal's surface energy if that is less. The contact angle follows from it by the Young–Dupré equation.", "method": "r²SCAN+rVV10 with PAW at 450 eV, in the DFT code. The learned potential PET-MAD searched for the face's reconstruction and the film's placing, and DFT relaxed the lowest that it found, with the ceramic's lower half held and the film's outer layers rigid. There is no dipole correction. Each material's crystal and surface energy, and an insulator's band edges, were calculated once beforehand, and aren't among this design's timed runs.", "check_against_measurements": {"summary": "This method failed its check. On 45 pairs that would react, changes in the work of adhesion were 1.3 J/m² from those of liquid drops, mostly read at second hand, where 0.45 was allowed and predicting none gives 0.94. Under half of the large changes had the right sign. The drops' works were divided by 0.78, for temperature. A real drop lies on the products of its reaction, while this film lies on the unreacted crystal. The angle was not scored, and the height and any barrier are unchecked.", "properties": {}}, "known_limit": "The work to part is the strained film's, while the metal's surface energy is the unstrained one. The contact angle, the cap on the work of adhesion and any interface energy therefore mix the two, and may be biased where the strain changes the film's area by over 5%, as it does in this cell. The size of that bias wasn't calculated.", "warnings": ["The film is perfectly ordered, and none of its elements is let gather at a face. Its contact angle is only formal."], "caution": "Some of these results are doubtful; see the notes after them.", "work_of_adhesion_J_per_m2": 1.07, "work_to_part_J_per_m2": 1.07, "work_to_part_before_sides_relax_J_per_m2": 1.82, "work_to_part_by_PET_MAD_J_per_m2": 0.81, "given_back_as_sides_relax_J_per_m2": {"film": 0.16, "ceramic": 0.58}, "contact_angle_degrees": 118, "metal_surface_energy_J_per_m2": 2.0, "ceramic_surface_energy_mean_of_both_faces_J_per_m2": 1.54, "first_layer_above_highest_ceramic_atom_angstrom": 1.51, "first_layer_to_nearest_ceramic_atom": {"Al–O": {"least_angstrom": 1.83, "mean_angstrom": 2.69, "film_atoms": 8, "film_atoms_near_the_least": 3, "near_means_within_angstrom": 0.35}, "Al–Y": {"least_angstrom": 3.23, "mean_angstrom": 3.57, "film_atoms": 8, "film_atoms_near_the_least": 4, "near_means_within_angstrom": 0.35}, "Al–Si": {"least_angstrom": 3.14, "mean_angstrom": 3.69, "film_atoms": 8, "film_atoms_near_the_least": 3, "near_means_within_angstrom": 0.35}, "Ni–O": {"least_angstrom": 2.07, "mean_angstrom": 3.25, "film_atoms": 8, "film_atoms_near_the_least": 1, "near_means_within_angstrom": 0.35}, "Ni–Y": {"least_angstrom": 2.82, "mean_angstrom": 4.04, "film_atoms": 8, "film_atoms_near_the_least": 2, "near_means_within_angstrom": 0.35}, "Ni–Si": {"least_angstrom": 3.44, "mean_angstrom": 4.14, "film_atoms": 8, "film_atoms_near_the_least": 3, "near_means_within_angstrom": 0.35}}, "in_the_top_angstrom_of_a_cell_of_the_bare_face": "3 O, 1 Y and 1 Si", "area_angstrom2": 87.5, "film_principal_strains": [0.0101, -0.0623], "angle_as_laid_between_film_shortest_in_plane_bond_and_face_shortest_repeat_degrees": 51.4, "k_mesh": [5, 2, 1], "electron_barrier_with_HSE06_edges_eV": 2.12, "ceramic_HSE06_gap_on_its_mesh_eV": 6.62, "barrier_range_over_the_middle_atoms_eV": 0.78, "barrier_definition": "The bulk's HSE06 conduction edge, lined up on the electrostatic potential at the slab's middle atoms, less the slab's r²SCAN+rVV10 Fermi level. The range is the span of those atoms' line-ups. That span is between single sites of a thin, relaxed slab, and isn't the mean's error. In 173 test designs the innermost atoms alone moved the mean by at most about 0.25 eV.", "bulk_HSE06_and_r2SCAN_edges_seconds_on_16_CPUs": 20, "crystals": ["Y₂Si₂O₇ is indexed in C2/m, with a = 6.875 Å, b = 8.963 Å, c = 4.717 Å, β = 101.7°, as DFT relaxed it. It started from the Crystallography Open Database's entry 2013549, which PET-MAD relaxed first.", "NiAl is indexed in Pm-3m, with a = 2.857 Å, as DFT relaxed it. It started from the Crystallography Open Database's entry 9008802, which PET-MAD relaxed first."], "structure_relaxed_by_PET_MAD": {"cell_angstrom": [[5.648, 0.0, 0.0], [-1.759, 15.489, 0.0], [0.0, 0.0, 28.134]], "elements": ["O", "O", "Y", "Y", "O", "O", "Si", "Si", "O", "O", "O", "O", "O", "O", "Si", "Si", "O", "O", "Y", "Y", "O", "O", "O", "O", "Y", "Y", "O", "O", "Si", "Si", "O", "O", "O", "O", "O", "O", "Si", "Si", "O", "O", "Y", "Y", "O", "O", "O", "O", "Y", "Y", "O", "O", "Si", "Si", "O", "O", "O", "O", "O", "O", "Si", "Si", "O", "O", "Y", "Y", "O", "O", "Al", "Al", "Al", "Al", "Al", "Al", "Al", "Al", "Ni", "Ni", "Ni", "Ni", "Ni", "Ni", "Ni", "Ni", "Al", "Al", "Al", "Al", "Al", "Al", "Al", "Al", "Ni", "Ni", "Ni", "Ni", "Ni", "Ni", "Ni", "Ni", "Al", "Al", "Al", "Al", "Al", "Al", "Al", "Al", "Ni", "Ni", "Ni", "Ni", "Ni", "Ni", "Ni", "Ni", "Al", "Al", "Al", "Al", "Al", "Al", "Al", "Al", "Ni", "Ni", "Ni", "Ni", "Ni", "Ni", "Ni", "Ni"], "positions_angstrom": [[1.172, 7.568, 5.5], [0.292, 15.313, 5.5], [1.743, 5.251, 6.072], [0.864, 12.995, 6.072], [0.054, 3.976, 5.797], [-0.826, 11.721, 5.797], [3.179, 0.519, 6.473], [2.3, 8.263, 6.473], [2.315, 14.664, 6.782], [3.194, 6.92, 6.782], [4.451, 1.606, 6.3], [3.572, 9.35, 6.3], [3.159, 3.855, 6.63], [2.28, 11.599, 6.63], [4.641, 3.266, 6.777], [3.761, 11.01, 6.777], [2.208, 1.176, 7.596], [1.328, 8.92, 7.596], [-0.486, 7.64, 7.173], [-1.365, 15.384, 7.173], [0.812, 6.021, 7.923], [-0.067, 13.765, 7.923], [5.217, 3.315, 8.317], [4.338, 11.06, 8.317], [1.426, 2.353, 9.202], [0.546, 10.097, 9.202], [5.523, 0.644, 9.217], [4.643, 8.388, 9.217], [1.464, 5.828, 9.404], [0.585, 13.572, 9.404], [2.34, 4.454, 9.479], [1.461, 12.198, 9.479], [2.429, 7.075, 9.834], [1.55, 14.82, 9.834], [3.38, 1.957, 10.262], [2.514, 9.676, 10.281], [4.25, 0.578, 10.261], [3.39, 8.312, 10.27], [0.214, 5.74, 10.446], [-0.67, 13.496, 10.439], [4.321, 4.001, 10.365], [3.463, 11.727, 10.253], [0.372, 2.797, 11.234], [-0.355, 10.68, 11.189], [4.667, 0.279, 11.823], [3.87, 7.99, 11.8], [-0.05, 6.719, 12.345], [-1.143, 14.346, 12.379], [4.054, 5.008, 12.402], [2.846, 12.816, 11.98], [0.82, 2.453, 12.757], [-0.024, 10.311, 12.739], [1.61, 1.018, 12.82], [0.749, 8.852, 12.8], [1.879, 3.643, 13.207], [1.161, 11.358, 13.378], [1.918, 6.366, 13.192], [0.776, 13.986, 13.304], [2.778, 5.002, 13.427], [1.913, 12.826, 13.288], [-0.428, 2.31, 13.83], [-1.392, 10.256, 13.576], [3.509, 0.55, 13.73], [2.742, 8.691, 13.655], [3.324, 5.141, 14.949], [3.061, 13.677, 14.211], [2.779, 6.238, 16.31], [3.038, 10.221, 16.512], [3.256, 13.987, 16.029], [3.571, 17.877, 15.694], [5.641, 6.297, 16.453], [5.843, 10.162, 16.434], [0.428, 14.07, 16.45], [0.69, 17.841, 16.511], [1.08, 4.24, 16.676], [1.552, 8.237, 16.527], [1.695, 12.112, 16.701], [2.05, 15.971, 16.577], [4.073, 4.2, 16.624], [4.264, 8.204, 16.565], [4.581, 12.133, 16.721], [4.749, 15.983, 16.609], [2.612, 4.32, 18.557], [2.89, 8.208, 18.568], [3.144, 12.085, 18.601], [3.416, 15.96, 18.578], [5.421, 4.317, 18.594], [5.719, 8.201, 18.532], [0.327, 12.089, 18.623], [0.586, 15.951, 18.567], [1.362, 6.263, 18.559], [1.598, 10.135, 18.609], [1.892, 14.038, 18.549], [2.143, 17.88, 18.57], [4.155, 6.259, 18.513], [4.435, 10.135, 18.601], [4.688, 14.031, 18.585], [4.953, 17.876, 18.618], [2.751, 6.269, 20.614], [3.018, 10.141, 20.614], [3.284, 14.013, 20.614], [3.55, 17.886, 20.614], [5.575, 6.269, 20.614], [5.842, 10.141, 20.614], [0.46, 14.013, 20.614], [0.726, 17.886, 20.614], [1.206, 4.333, 20.614], [1.472, 8.205, 20.614], [1.739, 12.077, 20.614], [2.005, 15.949, 20.614], [4.03, 4.333, 20.614], [4.296, 8.205, 20.614], [4.563, 12.077, 20.614], [4.829, 15.949, 20.614], [2.618, 4.333, 22.634], [2.884, 8.205, 22.634], [3.151, 12.077, 22.634], [3.417, 15.949, 22.634], [5.442, 4.333, 22.634], [5.708, 8.205, 22.634], [0.327, 12.077, 22.634], [0.593, 15.949, 22.634], [1.339, 6.269, 22.634], [1.606, 10.141, 22.634], [1.872, 14.013, 22.634], [2.138, 17.886, 22.634], [4.163, 6.269, 22.634], [4.43, 10.141, 22.634], [4.696, 14.013, 22.634], [4.962, 17.886, 22.634]]}, "structure_relaxed_by_DFT": {"cell_angstrom": [[5.648, 0.0, 0.0], [-1.759, 15.489, 0.0], [0.0, 0.0, 28.134]], "elements": ["O", "O", "Y", "Y", "O", "O", "Si", "Si", "O", "O", "O", "O", "O", "O", "Si", "Si", "O", "O", "Y", "Y", "O", "O", "O", "O", "Y", "Y", "O", "O", "Si", "Si", "O", "O", "O", "O", "O", "O", "Si", "Si", "O", "O", "Y", "Y", "O", "O", "O", "O", "Y", "Y", "O", "O", "Si", "Si", "O", "O", "O", "O", "O", "O", "Si", "Si", "O", "O", "Y", "Y", "O", "O", "Al", "Al", "Al", "Al", "Al", "Al", "Al", "Al", "Ni", "Ni", "Ni", "Ni", "Ni", "Ni", "Ni", "Ni", "Al", "Al", "Al", "Al", "Al", "Al", "Al", "Al", "Ni", "Ni", "Ni", "Ni", "Ni", "Ni", "Ni", "Ni", "Al", "Al", "Al", "Al", "Al", "Al", "Al", "Al", "Ni", "Ni", "Ni", "Ni", "Ni", "Ni", "Ni", "Ni", "Al", "Al", "Al", "Al", "Al", "Al", "Al", "Al", "Ni", "Ni", "Ni", "Ni", "Ni", "Ni", "Ni", "Ni"], "positions_angstrom": [[1.172, 7.568, 5.5], [0.292, 15.313, 5.5], [1.743, 5.251, 6.072], [0.864, 12.995, 6.072], [0.054, 3.976, 5.797], [-0.826, 11.721, 5.797], [3.179, 0.519, 6.473], [2.3, 8.263, 6.473], [2.315, 14.664, 6.782], [3.194, 6.92, 6.782], [4.451, 1.606, 6.3], [3.572, 9.35, 6.3], [3.159, 3.855, 6.63], [2.28, 11.599, 6.63], [4.641, 3.266, 6.777], [3.761, 11.01, 6.777], [2.208, 1.176, 7.596], [1.328, 8.92, 7.596], [-0.486, 7.64, 7.173], [-1.365, 15.384, 7.173], [0.812, 6.021, 7.923], [-0.067, 13.765, 7.923], [5.217, 3.315, 8.317], [4.338, 11.06, 8.317], [1.426, 2.353, 9.202], [0.546, 10.097, 9.202], [5.523, 0.644, 9.217], [4.643, 8.388, 9.217], [1.464, 5.828, 9.404], [0.585, 13.572, 9.404], [2.34, 4.454, 9.479], [1.461, 12.198, 9.479], [2.429, 7.075, 9.834], [1.55, 14.82, 9.834], [3.383, 1.96, 10.237], [2.518, 9.672, 10.27], [4.252, 0.582, 10.262], [3.395, 8.306, 10.276], [0.213, 5.743, 10.447], [-0.678, 13.493, 10.425], [4.326, 4.012, 10.38], [3.466, 11.724, 10.273], [0.37, 2.784, 11.208], [-0.355, 10.673, 11.156], [4.685, 0.285, 11.806], [3.89, 7.989, 11.79], [-0.065, 6.697, 12.407], [-1.144, 14.344, 12.393], [4.049, 4.982, 12.385], [2.87, 12.799, 11.992], [0.825, 2.442, 12.732], [-0.025, 10.302, 12.707], [1.631, 1.017, 12.776], [0.744, 8.843, 12.75], [1.87, 3.646, 13.177], [1.164, 11.345, 13.328], [1.94, 6.376, 13.135], [0.789, 13.979, 13.252], [2.769, 5.001, 13.401], [1.922, 12.82, 13.294], [-0.428, 2.302, 13.796], [-1.406, 10.266, 13.522], [3.526, 0.537, 13.732], [2.728, 8.7, 13.632], [3.315, 5.156, 14.916], [3.062, 13.713, 14.198], [2.759, 6.219, 16.293], [3.05, 10.21, 16.474], [3.245, 13.961, 16.037], [3.588, 17.864, 15.668], [5.652, 6.301, 16.385], [5.841, 10.142, 16.382], [0.442, 14.053, 16.431], [0.666, 17.829, 16.465], [1.054, 4.232, 16.65], [1.564, 8.24, 16.495], [1.685, 12.084, 16.651], [2.071, 15.982, 16.54], [4.076, 4.183, 16.573], [4.262, 8.184, 16.502], [4.598, 12.114, 16.674], [4.734, 15.952, 16.57], [2.611, 4.311, 18.497], [2.894, 8.196, 18.504], [3.145, 12.075, 18.53], [3.413, 15.949, 18.524], [5.416, 4.318, 18.552], [5.719, 8.184, 18.468], [0.33, 12.082, 18.572], [0.586, 15.944, 18.502], [1.362, 6.254, 18.498], [1.596, 10.124, 18.552], [1.89, 14.028, 18.518], [2.149, 17.878, 18.503], [4.155, 6.252, 18.439], [4.44, 10.119, 18.544], [4.679, 14.018, 18.531], [4.944, 17.867, 18.567], [2.749, 6.261, 20.555], [3.016, 10.134, 20.555], [3.282, 14.006, 20.555], [3.548, 17.878, 20.555], [5.574, 6.261, 20.555], [5.84, 10.134, 20.555], [0.458, 14.006, 20.555], [0.724, 17.878, 20.555], [1.204, 4.325, 20.555], [1.471, 8.197, 20.555], [1.737, 12.07, 20.555], [2.003, 15.942, 20.555], [4.028, 4.325, 20.555], [4.295, 8.197, 20.555], [4.561, 12.07, 20.555], [4.827, 15.942, 20.555], [2.616, 4.325, 22.575], [2.883, 8.197, 22.575], [3.149, 12.07, 22.575], [3.415, 15.942, 22.575], [5.44, 4.325, 22.575], [5.707, 8.197, 22.575], [0.325, 12.07, 22.575], [0.591, 15.942, 22.575], [1.337, 6.261, 22.575], [1.604, 10.134, 22.575], [1.87, 14.006, 22.575], [2.136, 17.878, 22.575], [4.162, 6.261, 22.575], [4.428, 10.134, 22.575], [4.694, 14.006, 22.575], [4.96, 17.878, 22.575]]}, "notes_on_the_results": {"warnings": ["The ceramic's top, from which the height is taken, is at its highest O, and 0.81 Å above the bare face's. Of the atoms in its outer 1 Å, 4 of 10 O have risen by 0.17 to 0.81 Å, 2 of 2 Y have risen by 0.13 to 0.22 Å, 2 of 2 Si have risen by 0.19 to 0.30 Å and 4 of 10 O have sunk by 0.11 to 0.58 Å. The rest have kept their heights within 0.1 Å.", "By PET-MAD's energies of known phases, these two would react, by 0.14 eV an atom. This is their contact before any new phase has grown."]}, "run_times": ["search of a film's placings with PET-MAD (130 atoms): 141 s on 16 vCPUs (Intel Xeon).", "r²SCAN+rVV10 relaxation of a slab, 6 runs (64 to 130 atoms): 128 to 1,299 s each on 16 vCPUs (AMD EPYC, Intel Xeon).", "r²SCAN+rVV10 levels of a slab (130 atoms): 161 s on 16 vCPUs (Intel Xeon)."]}